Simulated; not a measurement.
{"formula": "HgZn2Se3", "space_group": "Cc", "property": "point defect", "of": {"defect": "N on Se's site", "site": ["Se", "4a", 0.1379, 0.2629, 0.8726]}, "method": {"name": "HSE06 supercell at one k-point, with the atoms held where r²SCAN+rVV10 left them after a search in PBEsol, and corrected for its size", "program": "VASP 6.6.1, with our DFT code for the band gap and the permittivities, and pydefect 0.10.1 for the correction", "known_error": "Only two deep acceptors' levels were checked, which were 0.06 and 0.13 eV deeper than measured."}, "notes": ["Only the nearest neighbours are listed, so longer bonds may be left out.", "A shallow level's depth isn't the hybrid's own, since the model takes its mass and permittivity from the study in r²SCAN.", "The remaining notes are on the crystal's structure and ground state.", "Without spin–orbit coupling, a narrow gap in r²SCAN+rVV10 of a compound of Sb, Te, Hg or Tl can be too wide as well as too narrow.", "With spin–orbit coupling a gap in r²SCAN+rVV10 is usually too narrow, so it needn't be nearer the real one than the gap without."], "caution": "Some of these results are doubtful; see the notes after them.", "structure": {"cell": {"a": 7.094, "b": 12.335, "c": 7.073, "beta": 109.09}, "sites": [["Hg", "4a", 0, 0.0873, 0], ["Zn", "4a", 0.0025, 0.417, 0.0037], ["Zn", "4a", 0.0034, 0.2545, 0.5056], ["Se", "4a", 0.1055, 0.4184, 0.3698], ["Se", "4a", 0.1379, 0.2629, 0.8726], ["Se", "4a", 0.1405, 0.0947, 0.3961]], "relaxed_in": "r²SCAN+rVV10", "starting_structure": "a calculated one from the Alexandria database"}, "values": {"host_band_gap_eV": 1.44, "stable_charges": [0, -1], "transition_levels": [{"charges": "0/-1", "above_valence_band_eV": 0.04, "below_conduction_band_eV": 1.4, "kind": "shallow acceptor"}]}, "ground_state": {"method": "r²SCAN+rVV10", "program": "our DFT code", "energy_above_hull_meV_per_atom": 15, "magnetic_order": "none"}, "notes_on_the_results": {"notes": ["Charges from +1 to −1 were calculated, in a supercell of 48 atoms whose images lie 10.8 Å apart. There, at one mean-value k-point, away from Γ, VASP relaxed twelve defect structures with PBEsol, and then, with r²SCAN+rVV10, the best at each charge that the defect held. A relaxation stops, often at its first step in the second functional, once it is predicted to gain under 4 meV more in the first or 8 meV in the second, and that gain is counted. One that runs out of steps may have up to 50 meV left. The size correction (after Kumagai and Oba) uses a static permittivity of 12.6 to 13.4 by axis. Of three sites it is on the one that is lowest at a charge of −1, by 0.02 and 0.11 eV in PBEsol. Its other charges were started only there, and on another site its levels may differ.", "VASP then ran HSE06 on two of the defect's structures and on the perfect cell, with the atoms held. Those are the states that were stable in r²SCAN or might become so, and the hybrid hasn't tested any other charge. The valence-band top is the perfect cell's highest level, moved by r²SCAN's step from its k-point to the true top, and the gap of 1.4 eV is HSE06's by our DFT code. These values leave out spin–orbit coupling, which narrows the ground state's gap by 0.11 eV.", "As the Fermi level rises through the gap, the defect's charge goes from 0 to −1. (0/−1) is shallow: no deeper state of its hole was found, and a hydrogen-like model with a calculated band mass of 0.45 free-electron masses binds it by roughly 0.037 eV. No positive state was found to be stable in the gap.", "Counting from the valence-band top, the study from r²SCAN+rVV10's energies, in the same gap, has (0/−1) shallow, about 0.037 eV from the valence-band top by a hydrogen-like model.", "At a charge of −1, it has 3 Zn at 1.97 Å and 1 Hg at 2.21 Å, where Se had 3 Zn at 2.45 Å and 1 Hg at 2.65 Å.", "In HSE06 some of the charge is in a band at a charge of 0, so that state is left out.", "These further numbers aren't settled. A state at a charge of 0 isn't counted, since some of the charge is in a band. If it is counted, then by HSE06's own states, at 0 and −1, (0/−1) lies 0.17 eV above the valence-band top. The energy of so spread a hole depends on the cell. At its one k-point, the perfect crystal's highest filled level lies 0.08 eV below the valence-band top, and the hole gains up to 0.11 eV by exchange with itself."]}, "run_times": {"this_property": ["Our DFT code, r²SCAN single point, 2 runs (12 atoms): 14 s (36 k-points) and 34 s (135 k-points) on 4 vCPUs (AMD EPYC).", "Our DFT code, r²SCAN single point with band energies (12 atoms, 100 k-points, bands at 150 k-points): 22 s on 16 vCPUs (AMD EPYC).", "Our DFT code, r²SCAN single point with band energies, 2 runs (12 atoms): 22 s (4×4×4 k-mesh, bands at 4 k-points) and 26 s (100 k-points, bands at 5 k-points) on 4 vCPUs (AMD EPYC).", "Our DFT code, HSE06 single point (12 atoms, 4×4×4 k-mesh): 2.6 min on 16 vCPUs (AMD EPYC).", "Our DFT code, r²SCAN DFPT Γ-point phonons, permittivity and Born charges with their ground state (12 atoms, 100 k-points, further k-points of its own for the field's response): 3.1 min on 16 vCPUs (AMD EPYC).", "pydefect, finite-size charge corrections, 12 runs: 2 to 3 s each on 4 vCPUs, summing to 28 s.", "Its runs, timed or not, include those on the perfect crystal, and the semilocal search for the defect's structures."]}}